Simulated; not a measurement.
{"formula": "InAlP2", "space_group": "P-4m2", "property": "a dopant's or impurity's charge states, levels and formation energy", "of": {"defect": "Cu on In's site"}, "series": ["Guests on In's site in InAlP2 (P-4m2)", "Cu on In's site in different crystals"], "results": {"r²SCAN": {"method": {"name": "r²SCAN supercell at one k-point, searched from several starting structures in PBEsol, corrected for its size, and set against HSE06's band edges, with the energies of the states that are stable or nearly so from a larger supercell of 96 atoms", "program": "VASP 6.6.1 for the supercells and the alignment of the band edges, and our DFT code for the host's permittivities, gap in HSE06 and competing phases, with our own scripts for the search, the relaxations and the size correction", "known_error": "As it's run here, against 45 measured levels of 3d metals on a site (19 in Si or Ge), this method was 0.21 eV off on average, or 17% of the gap (101% at worst), and mostly too high, where guessing mid-gap is 24% off. Any that it didn't find in the gap (8) count as at its edge. That missed our pass mark, since it often mistook the change from one guest to another. As it's run here, 30 levels of 3d metals were 0.19 eV from measured ones on average, or 22% of their mean depth, and mostly too high. Any that it didn't find in the gap (1) count as at its edge. The tests of the method as it's run here weren't blind: the calculation, and our rules for which values count, were refined after results on those cases had been seen, though nothing was fitted to them. With earlier builds and no larger supercell, a blind test passed our mark on 28 levels of Ti to Cu, nearly all in tetrahedral semiconductors, whose depths were 0.18 eV from measured ones on average (21% of the mean depth), though both in gaps of over 3.5 eV were 0.8 eV too high. Localised holes have come out as much as 0.8 eV too deep, which for Zn in Ga₂O₃ was 108% of the measured depth. Formation energies were checked only for 8 interstitial 3d metals in Si, and were 0.43 eV (16%) from measured ones on average, and mostly too low.", "formation_energies": "They are VASP's, all lowered by 0.01 eV, which is our DFT code's difference from it on single points at a charge of −2, each with its own elements. That is because VASP's PAW files here are lighter."}, "values": {"host_band_gap_in_HSE06_eV": 2.27, "stable_charges": [0, -1, -2], "transition_levels": [{"charges": "0/-1", "above_valence_band_eV": null, "below_conduction_band_eV": null}, {"charges": "-1/-2", "rests_on": "the carrier's orbital in the distorted cell without it, which avoids self-interaction", "above_valence_band_eV": 1.23, "below_conduction_band_eV": 1.04, "kind": "hole localised at the defect"}], "formation_energy_with_fermi_level_at_valence_band_top_eV": {"+2": 2.39, "+1": 1.87, "0": 1.83, "-1": 2.3, "-2": 3.53}, "formation_energy_with_fermi_level_in_mid_gap_eV": 1.17, "growth_for_these_energies": {"favours_the_defect": "most", "chemical_potentials_from_elements_at_0_K_eV": {"Cu": -0.08, "In": -0.54}, "in_equilibrium_with": ["the phases into which the crystal would decompose, in its place", "solid Cu₂P from Alexandria", "solid CuP₂ from the Materials Project", "solid InP from the Materials Project"]}, "unpaired_electrons": {"0": 2, "-1": 1, "-2": 0}, "capture_of_a_carrier": {"charge_before": -1, "captures": "electron", "zero_phonon_line_eV": 1.04, "relaxation_energy_eV": 0.14, "mean_phonon_energy_meV": 35, "huang_rhys_factor": 4.1, "classical_barrier_to_nonradiative_capture_eV": 1.37, "emission_peak_if_radiative_eV": 0.89, "emission_width_at_300_K_eV": 0.22}}, "bader_charges": {"method": "Bader's partition of r²SCAN's density in our DFT code, on VASP's structures and spins, in units of e. They are usually much smaller than formal charges.", "by_the_cell's_charge": {"0": {"guest": 0.4, "atom_that_it_replaces": 0.97, "nearest_neighbours": [{"element": "P", "count": 4, "mean_charge": -1.45, "in_the_perfect_crystal": -1.58}]}, "−2": {"guest": 0.29, "atom_that_it_replaces": 0.97, "nearest_neighbours": [{"element": "P", "count": 4, "mean_charge": -1.62, "in_the_perfect_crystal": -1.58}]}}}, "second_code": {"method": "Our DFT code repeated the stable states in r²SCAN as single points on VASP's structures and spins, with its own PAW files and its own energies of the elements. It then searched each for a lower electronic state, with the spin free and the atoms held. The structures, the band edges, any change in a larger supercell and any hydrogen-like estimate are taken from the first calculation, so those aren't checked. For a localised carrier only the closed shell at its structure was repeated, since its energy is taken from that.", "levels_above_valence_band": {"(−1/−2)": {"VASP_eV": 1.23, "dft_eV": 1.22, "difference_as_percent_of_the_gap": -0.7}}, "formation_energy_from_the_elements_in_mid_gap": {"VASP_eV": 1.64, "dft_eV": 1.63, "difference_as_percent": -0.5}, "search_by_charge": {"0": "It found no state more than 0.05 eV lower.", "−2": "It found no state more than 0.05 eV lower."}}}, "HSE06": {"method": {"name": "HSE06 supercell at one k-point, with the atoms relaxed from where r²SCAN left them after a search in PBEsol, and corrected for its size, with r²SCAN's changes of energy in a larger supercell of 96 atoms", "program": "Our DFT code, after the semilocal runs in VASP 6.6.1, with our own scripts for the search, the relaxations and the size correction", "known_error": "As it's run here, against 45 measured levels of 3d metals on a site (19 in Si or Ge), this method was 0.18 eV off on average, or 16% of the gap (101% at worst), where guessing mid-gap is 24% off. Any that it didn't find in the gap (7) count as at its edge. That missed our pass mark, since it often mistook the change from one guest to another. As it's run here, 30 levels of 3d metals were 0.18 eV from measured ones on average, or 21% of their mean depth. Any that it didn't find in the gap (5) count as at its edge. The tests of the method as it's run here weren't blind: the calculation, and our rules for which values count, were refined after results on those cases had been seen, though nothing was fitted to them. It usually binds a localised hole less deeply than the study in r²SCAN does."}, "values": {"host_band_gap_eV": 2.27, "stable_charges": [0, -1, -2], "further_charges_may_be_stable": true, "transition_levels": [{"charges": "0/-1", "above_valence_band_eV": 0.39, "below_conduction_band_eV": 1.87}, {"charges": "-1/-2", "above_valence_band_eV": 1.03, "below_conduction_band_eV": 1.23}], "capture_of_a_carrier": {"charge_before": -1, "captures": "electron", "zero_phonon_line_eV": 1.23, "relaxation_energy_eV": 0.17, "mean_phonon_energy_meV": 37, "huang_rhys_factor": 4.7, "classical_barrier_to_nonradiative_capture_eV": 1.63, "emission_peak_if_radiative_eV": 1.06, "emission_width_at_300_K_eV": 0.24}}}, "DD-RSH-CAM": {"method": {"name": "DD-RSH-CAM supercell at one k-point, with the atoms relaxed from where r²SCAN left them after a search in PBEsol, and corrected for its size, with r²SCAN's changes of energy in a larger supercell of 96 atoms", "program": "Our DFT code, after the semilocal runs in VASP 6.6.1, with our own scripts for the search, the relaxations and the size correction", "known_error": "As it's run here, against 42 measured levels of 3d metals on a site (19 in Si or Ge), this method was 0.23 eV off on average, or 19% of the gap (89% at worst), where guessing mid-gap is 24% off. Any that it didn't find in the gap (7) count as at its edge. That missed our pass mark, since it often mistook the change from one guest to another. It gave no value for 3 more. As it's run here, 27 levels of 3d metals were 0.44 eV from measured ones on average, or 51% of their mean depth. We count that as a miss. Any that it didn't find in the gap (7) count as at its edge. It gave no value for 3 more, which may be the harder ones. The tests of the method as it's run here weren't blind: the calculation, and our rules for which values count, were refined after results on those cases had been seen, though nothing was fitted to them. Localised holes have come out over 1 eV too deep, which for Li in MgO is over 150% of the measured depth."}, "values": {"stable_charges": null, "transition_levels": null}}}, "agreement": "The functionals r²SCAN and HSE06 agree that this defect can turn negative (an acceptor level), and that it is stable at a charge of 0, −1 and −2. A level counts here however deep it is, and needn't dope the crystal. Further charges may be stable in HSE06. The defect has no settled list of charges in DD-RSH-CAM. The one level that can be compared is (−1/−2): r²SCAN and HSE06 put it 54% and 45% of the way up their gaps, and differ by 9% of the gap. Levels that aren't settled in r²SCAN and DD-RSH-CAM are left out of this comparison, and may differ more. These results aren't independent: the hybrids start from r²SCAN's structures and spins, or from each other's, and try no other charge, and r²SCAN takes HSE06's band edges.", "formation_energy_from_the_elements_in_mid_gap": {"about": "The guest comes from its element at 0 K, and any atom that it replaces returns to its own, so no compound limits their chemical potentials. The Fermi level is in the middle of HSE06's gap, and each method has its own lowest charge there. The elements have r²SCAN's structures and magnetic orders in each method, but for weak moments and moves worth under 0.05 eV, and any change that r²SCAN found in a larger supercell is added in each. Unless it's noted otherwise, the r²SCAN and rev-vdW-DF2 values are VASP's, shifted by our DFT code's difference from it on single points in r²SCAN. The HSE06 value comes from the same code and supercells as its levels, with no dispersion forces. The rev-vdW-DF2 value comes from single points in VASP on r²SCAN's structures and spins, at each charge within 0.5 eV of the lowest in r²SCAN. HSE06's and rev-vdW-DF2's formation energies haven't been checked against measurements. The charge in mid-gap is −1 in r²SCAN, −2 in HSE06.", "r²SCAN": {"program": "VASP, shifted towards our DFT code", "charge": -1, "energy_eV": 1.63}, "HSE06": {"program": "our DFT code", "charge": -2, "energy_eV": 1.59, "by_charge_with_fermi_level_at_valence_band_top_eV": {"0": 2.43, "−1": 2.82, "−2": 3.86}}, "rev-vdW-DF2": {"no_value": "In r²SCAN the state in mid-gap has a localised carrier that this functional isn't expected to hold, so it wasn't run."}, "agreement": {"on_the_sign": "they agree", "spread_eV": 0.04, "spread_as_percent_of_the_mean_size": 2}}, "explaining_quantities": {"about": "These are for the first supercell, and the charges that came out stable, except those whose energy is only an estimate. Each functional relaxes from the last one's structure, and stops once it's predicted to gain under 8 meV more (16 in r²SCAN, after its first step), so distances may be a few hundredths of an Å off its own minimum, or still the last one's. One k-point can split bonds that should be equal, by as much as 6% for a soft centre in a narrow gap, and so a splitting of that size doesn't show a real distortion. A guest's move off its site may be false too. Orbitals are Kohn–Sham ones at the supercell's one k-point, which misses the band edges, and count from that functional's own valence-band top with no correction for the cell's charge, so they aren't transition levels. The nearest atoms needn't all be bonded.", "host_band_edges_on_r²SCAN's_structure_with_the_mean_potentials_aligned": {"r²SCAN": {"valence_band_top_eV": 0.0, "conduction_band_bottom_eV": 1.92}, "HSE06": {"valence_band_top_eV": -0.27, "conduction_band_bottom_eV": 2.0}}, "host_static_permittivity_in_r²SCAN_principal_values": [10.9, 10.9, 11.0], "r²SCAN": {"moments_and_shares": "within VASP's atomic spheres", "nearest_atoms_of_the_replaced_atom_Å": {"P": [2.54, 2.54, 2.54, 2.54]}, "by_charge": {"0": {"nearest_atoms_Å": {"P": [2.33, 2.34, 2.34, 2.34]}, "guest_off_its_site_Å": 0.01, "largest_move_of_a_host_atom_Å": 0.22, "the_cell's_moment_μB": 2, "moment_on_the_guest_μB": 0.38, "highest_filled_orbital": {"eV": -0.16, "percent_on_the_guest": 23}, "lowest_empty_orbital": {"eV": 0.23, "percent_on_the_guest": 34}}, "-1": {"nearest_atoms_Å": {"P": [2.34, 2.35, 2.35, 2.35]}, "guest_off_its_site_Å": 0.01, "largest_move_of_a_host_atom_Å": 0.22, "percent_of_the_trapped_carrier_on_the_guest": 52}, "-2": {"nearest_atoms_Å": {"P": [2.32, 2.32, 2.32, 2.32]}, "guest_off_its_site_Å": 0.01, "largest_move_of_a_host_atom_Å": 0.23, "the_cell's_moment_μB": 0, "highest_filled_orbital": {"eV": 0.63, "percent_on_the_guest": 52}, "lowest_empty_orbital": {"eV": 2.28, "percent_on_the_guest": 3}}}}, "HSE06": {"moments_and_shares": "Hirshfeld's and Voronoi's, in our DFT code", "nearest_atoms_of_the_replaced_atom_Å": {"P": [2.54, 2.54, 2.54, 2.54]}, "by_charge": {"+1": {"is_settled": false, "nearest_atoms_Å": {"P": [2.34, 2.35, 2.35, 2.35]}, "guest_off_its_site_Å": 0.01, "largest_move_of_a_host_atom_Å": 0.24, "the_cell's_moment_μB": 1, "moment_on_the_guest_μB": 0.19, "highest_filled_orbital": {"eV": -0.36, "percent_on_the_guest": 7}, "lowest_empty_orbital": {"eV": 0.24, "percent_on_the_guest": 15}}, "0": {"nearest_atoms_Å": {"P": [2.35, 2.35, 2.36, 2.36]}, "guest_off_its_site_Å": 0.01, "largest_move_of_a_host_atom_Å": 0.22, "the_cell's_moment_μB": 2, "moment_on_the_guest_μB": 0.43, "highest_filled_orbital": {"eV": -0.27, "percent_on_the_guest": 9}, "lowest_empty_orbital": {"eV": 0.62, "percent_on_the_guest": 21}}, "-1": {"nearest_atoms_Å": {"P": [2.35, 2.35, 2.36, 2.36]}, "guest_off_its_site_Å": 0.01, "largest_move_of_a_host_atom_Å": 0.21, "the_cell's_moment_μB": 1, "moment_on_the_guest_μB": 0.33, "highest_filled_orbital": {"eV": 0.02, "percent_on_the_guest": 16}, "lowest_empty_orbital": {"eV": 1.0, "percent_on_the_guest": 30}}, "-2": {"nearest_atoms_Å": {"P": [2.34, 2.34, 2.34, 2.34]}, "guest_off_its_site_Å": 0.01, "largest_move_of_a_host_atom_Å": 0.21, "the_cell's_moment_μB": 0, "highest_filled_orbital": {"eV": 0.43, "percent_on_the_guest": 24}, "lowest_empty_orbital": {"eV": 2.67, "percent_on_the_guest": 1}}}}, "DD-RSH-CAM": {"moments_and_shares": "Hirshfeld's and Voronoi's, in our DFT code", "nearest_atoms_of_the_replaced_atom_Å": {"P": [2.54, 2.54, 2.54, 2.54]}, "by_charge": {"0": {"is_settled": false, "nearest_atoms_Å": {"P": [2.37, 2.37, 2.49, 2.5]}, "guest_off_its_site_Å": 0.08, "largest_move_of_a_host_atom_Å": 0.13, "the_cell's_moment_μB": 2, "moment_on_the_guest_μB": 0.9, "highest_filled_orbital": {"eV": -0.37, "percent_on_the_guest": 1}, "lowest_empty_orbital": {"eV": 0.51, "percent_on_the_guest": 7}}, "-1": {"is_settled": false, "nearest_atoms_Å": {"P": [2.39, 2.39, 2.44, 2.45]}, "guest_off_its_site_Å": 0.03, "largest_move_of_a_host_atom_Å": 0.14, "the_cell's_moment_μB": 1, "moment_on_the_guest_μB": 0.85, "highest_filled_orbital": {"eV": -0.24, "percent_on_the_guest": 5}, "lowest_empty_orbital": {"eV": 2.74, "percent_on_the_guest": 1}}, "-2": {"is_settled": false, "nearest_atoms_Å": {"P": [2.38, 2.38, 2.38, 2.38]}, "guest_off_its_site_Å": 0.01, "largest_move_of_a_host_atom_Å": 0.17, "the_cell's_moment_μB": 0, "highest_filled_orbital": {"eV": 0.34, "percent_on_the_guest": 16}, "lowest_empty_orbital": {"eV": 2.79, "percent_on_the_guest": 1}}}}}, "structure": {"host": {"relaxed_in": "r²SCAN", "relaxed_by": "our DFT code", "cell": {"a": 4.016, "c": 5.694}, "sites": [["In", "1a", 0, 0, 0], ["Al", "1c", 0.5, 0.5, 0.5], ["P", "2g", 0, 0.5, 0.2724]], "starting_structure": "a calculated one, made by putting other elements into a structure from the Materials Project or the Crystallography Open Database and relaxing it with the learned potential PET-OMat"}, "defect_in_r²SCAN": {"supercell_vectors_Å": [[-4.016, -8.033, -5.694], [4.016, -8.033, 5.694], [-8.033, 4.016, 5.694]], "the_16_nearest_atoms_from_the_guest_by_charge_Å": {"0": [["P", 1.79, -0.02, -1.5], ["P", -1.8, -0.01, -1.49], ["P", -0.01, 1.81, 1.48], ["P", -0.01, -1.82, 1.48], ["In", 3.9, -0.01, -0.02], ["In", -3.91, 0.0, 0.0], ["In", 0.02, 3.93, 0.0], ["In", -0.02, -3.94, 0.0], ["Al", 1.97, 1.97, -2.83], ["Al", -1.97, 1.99, -2.83], ["Al", 1.97, 1.98, 2.84], ["Al", 1.98, -1.99, 2.84], ["Al", -1.99, -1.98, 2.83], ["Al", -1.97, -2.0, -2.83], ["Al", -2.0, 1.98, 2.84], ["Al", 1.97, -1.99, -2.85]], "-1": [["P", -0.01, -1.8, 1.49], ["P", 0.0, 1.81, 1.49], ["P", -1.85, 0.0, -1.45], ["P", 1.85, 0.01, -1.45], ["In", -0.01, -3.9, 0.02], ["In", 0.01, 3.92, 0.02], ["In", -3.94, 0.01, -0.03], ["In", 3.95, 0.0, -0.05], ["Al", -2.0, 1.95, -2.8], ["Al", 2.01, 1.95, -2.8], ["Al", -2.0, -1.95, -2.81], ["Al", 2.01, -1.94, -2.81], ["Al", -1.98, -1.98, 2.83], ["Al", -1.97, 1.99, 2.83], ["Al", 1.97, -1.98, 2.84], ["Al", 1.98, 2.0, 2.83]], "-2": [["P", 1.81, 0.0, -1.45], ["P", -0.01, 1.83, 1.42], ["P", -0.01, -1.83, 1.43], ["P", -1.82, 0.0, -1.44], ["In", 3.92, 0.0, -0.07], ["In", -3.92, 0.01, -0.04], ["Al", 1.93, 2.01, 2.78], ["In", -0.02, -3.94, 0.04], ["Al", 1.92, -2.01, 2.79], ["Al", -1.95, -1.99, 2.78], ["Al", 1.98, 1.94, -2.8], ["Al", -1.95, 2.0, 2.78], ["In", -0.01, 3.94, 0.04], ["Al", -2.01, -1.94, -2.79], ["Al", -2.01, 1.94, -2.79], ["Al", 1.99, -1.94, -2.8]]}}}, "notes": {"on all the methods": ["Charges from +4 to −4 were calculated, in a supercell of 48 atoms whose images lie 10.6 Å apart. There, at one mean-value k-point, away from Γ, VASP relaxed 63 defect structures with PBEsol, and then, with r²SCAN, the best at each charge that the defect held. A relaxation stops, often at its first step in the second functional, once it is predicted to gain under 4 meV more in the first or 8 meV in the second (16 after its first step), and that gain is counted. One that runs out of steps may have up to 50 meV left. The size correction (after Kumagai and Oba) uses a static permittivity of 10.9 to 11.0 by axis. Of the structures in PBEsol, 24 began from random distortions, at charges of +1, 0, −1 and −2. Where PBEsol left other forms near the best there, the lowest few were relaxed in r²SCAN too. Last, two in PBEsol began from the best structure of a nearby charge. That stage found no clearly lower state that is counted.", "Every value leaves out spin–orbit coupling, which in r²SCAN narrows the host's gap by 0.05 eV (3%).", "The host was relaxed with its symmetry kept. On a coarser k-mesh that both codes took, VASP's gap with the supercell's PAW files differs from our DFT code's in HSE06 by +0.003 eV (+0.1%), and in DD-RSH-CAM by +0.011 eV (+0.5%).", "DD-RSH-CAM's share of exact exchange comes from the electronic permittivity in r²SCAN, and wasn't made self-consistent. Fitted to the screening in the random-phase approximation on r²SCAN's bands, its inverse range is 1.22 Å⁻¹.", "The search can still miss a lower structure. In 91 settled defects of a random sample, twelve further random starting structures at each charge that they held lowered the least energy at some Fermi level by over 0.1 eV in 11, in r²SCAN's first supercell. The median of those falls was 0.4 eV (17% of the gap), and the largest 1.9 eV. Counting unstable charges too, 27 of 424 states fell by over 0.1 eV. This record's values include no such further random structures.", "To scale any error here, 0.1 eV is 4.4% of this crystal's gap in HSE06. The tests and other runs of ours that the methods' notes cite mostly used earlier builds of the programs."], "on r²SCAN": ["Aligned by the mean electrostatic potential, HSE06's valence-band top lies 0.27 eV below r²SCAN's, and its conduction-band bottom 0.08 eV above r²SCAN's, whose gap is 1.92 eV with the supercell's settings. Unless it is said below, a deep level stays put while those edges move, so its depth changes by that edge's shift.", "With r²SCAN, VASP also relaxed the states that are stable or nearly so in a larger supercell, of 96 atoms whose images lie 13.9 Å apart, and corrected them likewise. That changed their energies by −0.18 eV at +1, +0.05 eV at 0, −0.02 eV at −1, +0.01 eV at −1 with the hole trapped and −0.09 eV at −2. The results include those changes, while the structures and the relaxation that follows a capture are the first cell's. Any other charge takes the change of the nearest one that was repeated without a trapped carrier. Counting from the valence-band top, the first cell alone gave (0/−1) unsettled at 0.51 eV; (−1/−2) at 1.33 eV.", "The level (0/−1) isn't settled, since if the localised hole comes out too deep, it comes out too near the valence band. The crossing (0/−2) doesn't depend on that, and lies 0.85 eV above the valence-band top. At the level (−1/−2) the hole is localised on a single Cu (one with 4 P neighbours). Its energy is taken from the orbital that it empties, in the distorted cell with that orbital filled, since r²SCAN would spread it out, and moves with the valence-band top from r²SCAN to HSE06. No positive state was found to be stable in the gap (though the crossing (+1/0) lies only 0.04 eV inside the valence band).", "At a charge of −2, it has 4 P at 2.32 Å, where In had 4 P at 2.54 Å. At a charge of 0, with two unpaired electrons and 31% of the atoms' spin on one Cu, it has 4 P at 2.34 Å, where In had 4 P at 2.54 Å. At a charge of −1 the defect has the localised hole. 52% of its orbital is on one Cu, with 25% in all on two P nearby. The Cu's 4 bonds to P, of 2.32 Å, lengthen by 0.03 Å.", "These energies put the crystal 14 meV per atom above its competing phases of other formulas, which is within the functional's error, so it is taken as level with them, which narrows the chemical potentials' range or fixes them.", "At a charge of −1 the defect can capture an electron from the conduction-band bottom, which frees 1.04 eV. The atoms then move, by 1.4 amu^½ Å in mass-weighted distance, and give 0.14 eV to phonons, so the emission peaks at 0.89 eV. Of that relaxation, 0.05 eV is the correction for the cell's size, mostly for the ions' polarisation beyond it. The motion and its forces are only those within the cell. By the forces that set off that motion, the phonons' mean energy is 35 meV, and so the Huang–Rhys factor is 4.1. That makes the band 0.17 eV wide at half its height in the cold, and 0.22 eV at 300 K. The two states' parabolas cross 1.4 eV up, which is the classical barrier to capture without light. Any error in HSE06's gap passes into these energies. Stiff modes rule the phonons' mean energy, so the Huang–Rhys factor is a lower bound. This isn't the light of a transition within Cu's own d or f shells, which wasn't calculated. In our tests of an earlier version of this method in GaN, emission peaks were 0.15 to 0.9 eV too low, or 4 to 26% of its gap.", "Where Cu has a partly filled d or f shell, its levels are less sure, since r²SCAN misplaces such a shell.", "These numbers aren't settled, and are only for information. Counted from the valence-band top, the runs put the level (0/−1) at 0.47 eV.", "With the Fermi level at the valence-band top, the formation energy is 4.67 eV at a charge of +4 and 2.90 eV at +3. By these runs those charges are never stable, and in a larger cell the defect may not keep them.", "With the Fermi level less than 0.50 eV below the conduction-band bottom its energy is below zero, so it would form until it had pushed the Fermi level back.", "At a charge of +1, where it isn't stable, the last carriers may be the band's own, which only so small a cell holds near the defect.", "The chemical potentials rest on energies at 0 K in r²SCAN, by our DFT code, of the elements, the host and any competing phases, each relaxed within its symmetry and searched for lower magnetic states in small cells. Those phases were picked from lists of known and predicted crystals by earlier calculations and learned potentials' estimates, so one may have been missed. Unmeasured cells that seem to be only the host with a little of the guest weren't counted.", "The potentials depend on a compound of which our lists have no measured structure. If it isn't really so stable, the defect would usually cost less.", "Only the nearest neighbours are listed, so longer bonds may be left out."], "on HSE06": ["Our DFT code then relaxed the perfect cell and eight of the defect's structures in HSE06, on the same lattice. The perfect cell's atoms hardly moved. The valence-band top and the gap of 2.27 eV are HSE06's by our DFT code for the crystal's own cell, whose atoms were relaxed likewise, but on a k-mesh and with its symmetry kept. That hardly changed the gap.", "A charge of +1 isn't counted, since its last carriers may belong to the host, and stay near the defect only in so small a cell. But it may be a real state of the defect.", "At each structure's end our DFT code searched for a lower electronic state, with the net spin free. The atoms were held in that search, so it can miss a state that is lower only once they have moved. At a charge of +4 it found a state 0.03 eV lower, with a net moment of 0.0 μB, which isn't counted, since a carrier is in a band or a wide orbital there, which gains too much by exchange with itself in so small a cell.", "With r²SCAN, VASP also relaxed the states that are stable or nearly so in a larger supercell, of 96 atoms whose images lie 13.9 Å apart, and corrected them likewise. That changed their energies by −0.18 eV at +1, +0.05 eV at 0, +0.01 eV at −1 and −0.09 eV at −2. HSE06 wasn't run in that cell, and its energies at those charges are given the same changes. Any other charge takes the change of the nearest one that was repeated without a trapped carrier. Where its own hole is spread and not trapped, that state takes the change of the one without it.", "As the Fermi level rises through the gap, the defect's charge seems to go from +1 to 0, then −1, then −2. (+1/0) isn't settled, and came out 0.06 eV above the valence-band top and 2.21 eV below the conduction-band bottom. (0/−1) lies 0.39 eV above the valence-band top and 1.87 eV below the conduction-band bottom. (−1/−2) lies 1.03 eV above the valence-band top and 1.23 eV below the conduction-band bottom.", "Counting from the valence-band top, the study from r²SCAN's energies, in the same gap, has (0/−1) unsettled at 0.47 eV; (−1/−2) at 1.23 eV. That study's energy at a charge of −1 isn't plain r²SCAN's, whose self-interaction tends to spread a carrier. The trapped hole's energy is taken from its orbital, as calculated in the same structure without that carrier.", "At a charge of −2, it has 4 P at 2.34 Å, where In had 4 P at 2.54 Å. At a charge of −1, with one unpaired electron and 70% of the atoms' spin on one Cu and two P, it has 4 P at 2.35 Å, where In had 4 P at 2.54 Å. At a charge of 0, with two unpaired electrons and 68% of the atoms' spin on one Cu and four P, it has 4 P at 2.36 Å, where In had 4 P at 2.54 Å. At a charge of +1, with one unpaired electron and 63% of the atoms' spin on two P and one Cu, it has 4 P at 2.35 Å, where In had 4 P at 2.54 Å.", "The defect's own relaxation in HSE06 gained 0.05 eV at +4, 0.06 eV at +3, 0.05 eV at +2, 0.03 eV at +1, 0.02 eV at 0, 0.02 eV at −1 and 0.02 eV at −2. With self-interaction taken out, the study in r²SCAN traps a hole 1.23 eV from the valence-band top, at a charge of −1. Methods can differ by half an eV or more on such a carrier, even on one structure.", "At a charge of −1 the defect can capture an electron from the conduction-band bottom, which frees 1.23 eV. The atoms then move, by 1.4 amu^½ Å in mass-weighted distance, and give 0.17 eV to phonons, so the emission peaks at 1.06 eV. Of that relaxation, 0.06 eV is the correction for the cell's size, mostly for the ions' polarisation beyond it. The motion and its forces are only those within the cell. By the forces that set off that motion, the phonons' mean energy is 37 meV, and so the Huang–Rhys factor is 4.7. That makes the band 0.19 eV wide at half its height in the cold, and 0.24 eV at 300 K. The two states' parabolas cross 1.6 eV up, which is the classical barrier to capture without light. Any error in HSE06's gap passes into these energies. Stiff modes rule the phonons' mean energy, so the Huang–Rhys factor is a lower bound. This isn't the light of a transition within Cu's own d or f shells, which wasn't calculated. This hybrid's light, as it's calculated here, wasn't checked against measurement.", "Where Cu has a partly filled d or f shell, its levels are less sure, since its starting structures and spins come from semilocal functionals, and a hybrid too can misplace such a shell.", "Only the nearest neighbours are listed, so longer bonds may be left out."], "on DD-RSH-CAM": ["Our DFT code then relaxed the perfect cell and eight of the defect's structures in DD-RSH-CAM, on the same lattice. The perfect cell's atoms moved by up to 0.01 Å, which gained 0.00 eV, and the defect's structures were given the same moves beforehand. The valence-band top and the gap of 2.38 eV are DD-RSH-CAM's by our DFT code for the crystal's own cell, whose atoms were relaxed likewise, but on a k-mesh and with its symmetry kept. That hardly changed the gap. DD-RSH-CAM's share of exact exchange falls from 100% at short range to 12% at long range, which is the inverse of the crystal's electronic permittivity, and is half way between at 0.4 Å.", "At each structure's end our DFT code searched for a lower electronic state, with the net spin free. The atoms were held in that search, so it can miss a state that is lower only once they have moved. At a charge of +4 it found a state 0.17 eV lower, with a net moment of 0.0 μB, which isn't counted, since a carrier is in a band or a wide orbital there, which gains too much by exchange with itself in so small a cell.", "With r²SCAN, VASP also relaxed the states that are stable or nearly so in a larger supercell, of 96 atoms whose images lie 13.9 Å apart, and corrected them likewise. That changed their energies by −0.18 eV at +1, +0.05 eV at 0, +0.01 eV at −1 and −0.09 eV at −2. DD-RSH-CAM wasn't run in that cell, and its energies at those charges are given the same changes. Any other charge takes the change of the nearest one that was repeated without a trapped carrier. Where its own hole is spread and not trapped, that state takes the change of the one without it.", "Its levels in DD-RSH-CAM aren't settled, since at a charge of 0 a carrier has a wide orbital, which in so small a cell gains up to 0.2 eV too much by exchange with itself.", "Counting from the valence-band top, the study from r²SCAN's energies, in HSE06's gap of 2.3 eV, has (0/−1) unsettled at 0.47 eV; (−1/−2) at 1.23 eV. That puts (−1/−2) 1.04 eV below HSE06's conduction-band bottom. That study's energy at a charge of −1 isn't plain r²SCAN's, whose self-interaction tends to spread a carrier. The trapped hole's energy is taken from its orbital, as calculated in the same structure without that carrier.", "These further numbers aren't settled. By DD-RSH-CAM's own states, at +4, +3, +2, +1, 0, −1 and −2, (0/−1) lies 0.23 eV above the valence-band top, and (−1/−2) lies 0.80 eV below the conduction-band bottom. The energy of so spread a hole depends on the cell. At its one k-point, the perfect crystal's highest filled level lies 0.41 eV below the valence-band top, and the hole gains up to 0.21 eV by exchange with itself."]}, "run_times": ["HSE06 single point, with a search for lower states, in our DFT code, 2 runs (48 atoms): 80 to 249 s each on 8 vCPUs (AMD EPYC, Intel Xeon).", "HSE06 relaxation, with a search for lower states, in our DFT code, 9 runs (48 atoms): 144 to 2,064 s each on 8 vCPUs (AMD EPYC, Intel Xeon).", "HSE06 band edges of the host in our DFT code, 2 runs (4 atoms): 5 to 6 s each on 16 vCPUs (AMD EPYC).", "HSE06 relaxation of the host's own cell in our DFT code (4 atoms): 10 s on 8 vCPUs (Intel Xeon).", "DD-RSH-CAM single point, with a search for lower states, in our DFT code (48 atoms): 265 s on 8 vCPUs (Intel Xeon).", "DD-RSH-CAM relaxation, with a search for lower states, in our DFT code, 9 runs (48 atoms): 183 to 2,771 s each on 8 vCPUs (AMD EPYC, Intel Xeon).", "DD-RSH-CAM band edges of the host in our DFT code, 2 runs (4 atoms): 6 to 7 s each on 16 vCPUs (AMD EPYC).", "DD-RSH-CAM relaxation of the host's own cell in our DFT code (4 atoms): 28 s on 8 vCPUs (Intel Xeon).", "HSE06 single point of a reference in our DFT code, 2 runs (1 atoms): 14 to 24 s each on 8 vCPUs (AMD EPYC).", "r²SCAN single point, with a search for lower states, in our DFT code, 4 runs (48 atoms): 26 to 114 s each on 8 vCPUs (AMD EPYC, Intel Xeon).", "r²SCAN single point of a reference in our DFT code, 2 runs (1 atoms): 4 to 12 s each on 8 vCPUs (AMD EPYC, Intel Xeon)."]}